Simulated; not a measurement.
{"fragment": "Al(C2H5)2", "formula": "AlC4H10", "face": "NiAl(100)", "about": "Part of a network of reactions for the thermal atomic layer deposition of NiAl on itself. The slab was cut from the crystal at rev-vdW-DF2's lattice (a = 2.881 Å), and is 8.6 Å thick, with its lowest 57% of atoms held and Al outermost. In rev-vdW-DF2 its surface energy is 26% above that of the lowest face that was tried, (110), at chemical potentials midway between those of the film's equilibria with its two neighbouring solids. In rev-vdW-DF2's tests of this slab with Cl, CO and an adatom, a finer k-mesh than the energies' moved an energy of adsorption by up to 0.02 eV (1.4%), a wider cell (where the site was the same) by 0.007 eV (0.4%), and more held layers by 0.03 eV (1.9%), where the percentages are of those energies' mean size.", "method": "Plane-wave PAW DFT. rev-vdW-DF2 made the structures and vibrations, from starts that learned potentials proposed, and r²SCAN+rVV10, optB88-vdW and RPBE are single points on those structures. optB88-vdW is close kin to rev-vdW-DF2, so their agreement shows little, and RPBE has no dispersion, so it binds large fragments too weakly. A star marks what is adsorbed. Each fragment is alone in its cell on a clean face, where a film that grows is crowded and rough. Energies are electronic, with no zero-point energy unless they say so. The slab is Al48Ni36, with its lowest 48 atoms held, in a cell of 1.00 nm² by 27.5 Å, with a dipole correction. Its k-mesh is 2×2 shifted for structures and 3×3 shifted for energies, which are extrapolated from a Gaussian smearing of 0.2 eV. Each energy had a search for lower electronic states. rev-vdW-DF2's also tested for a magnet, and the other methods have spin only where it found one. Free molecules and solids were relaxed in rev-vdW-DF2 too, in cells and meshes of their own, and each method has one cutoff for them and the slab. Atoms count as bonded within 1.22 times the sum of their covalent radii plus 0.1 Å, and hollows of different stacking aren't told apart. Wavenumbers are with the slab held still, so by the reduced mass the stretch of a bond to one of its atoms is too low, by up to about half where that atom is much the lighter.", "search": "The learned potential PET-MAD relaxed 112 starts, which were made by docking it at random sites. It then tried 96 changes to the lowest. Another learned potential relaxed 144 more starts. DFT relaxed 5 of the proposed structures.", "known_errors": ["Against 9 binding energies of H, O and small molecules on Ru, Rh and Ir, derived from measurements, the mean absolute error was 0.33 eV (29% of the mean size) in rev-vdW-DF2, 0.49 (43%) in r²SCAN+rVV10, 0.33 (29%) in optB88-vdW and 0.29 (25%) in RPBE. In rev-vdW-DF2, all of them were too strong. RPBE's error is mostly that of NH₃ and two alkanes, which it binds too weakly or not at all. In rev-vdW-DF2, 7 differences between them of over 0.2 eV (0.61 on average) were 25% off, and 100% had the right sign. So rev-vdW-DF2 missed our pass mark (0.2 eV and 25%, with differences under 50% off and 85% right in sign). Trends between faces are barely tested. No measured case had a halogen, a precursor or a large ligand, or was on Mo or a compound.", "In all 26 whole reactions that were checked against tabulated enthalpies (of metal halides, carbonyls and RuO₄), all four methods put the way from the gaseous precursor to the film too far uphill, by a mean 1.6 to 1.9 eV a molecule (47% to 57% of the mean size). Their spread doesn't show this error, and how it's shared among the steps is unknown.", "A random 75 early fragments were searched again, about three times as hard and from another seed. In rev-vdW-DF2 that found a state over 0.1 eV lower (3% of a mean formation energy) in 6 of them, by at most 0.8 eV. The larger ones among them had had about 50 to 65 starts on PET-MAD, where later ones have 112."], "first_starts_that_became_something_else_on_PET-MAD": {"Al(C2H5)* + C2H5*": 15, "Al* + 2 C2H5*": 1}, "formation_energy_eV": {"reaction": "Al(solid) + 4 CH4(g) → Al(C2H5)2* + 3 H2(g)", "rev-vdW-DF2": 1.42, "r²SCAN+rVV10": 1.63, "optB88-vdW": 1.25, "RPBE": 2.52, "range": "1.27 eV, 74% of their mean size (0.38 eV without RPBE)", "signs": "agree"}, "in_rev-vdW-DF2": {"bonded": "Al to 4 Al; C to 1 Al", "bonds_to_the_slab_Å": {"Al1–Al(s)": [2.69, 2.71, 2.78, 2.79], "C9–Al(s)": [2.14]}, "own_bonds_Å": {"Al1–C2": 1.99, "C2–C5": 1.53, "Al1–C9": 2.34, "C9–C12": 1.53}, "bader_charge_e": -0.48, "bader_charges_e": {"Al1": 1.07, "C2": -0.64, "C5": 0.03, "C9": -0.81, "C12": 0.02}, "work_function_eV": {"clean": 4.22, "with_it": 4.04}, "largest_move_of_a_slab_atom_Å": 0.16, "wavenumbers_cm-1": "25 57 74 79 93 106 135 146 190 211 226 238 288 357 485 579 589 868 893 925 943 981 982 1150 1154 1174 1212 1357 1359 1370 1393 1418 1430 1439 1449 2828 2886 2892 2909 2912 2947 2955 2967 2975 2983", "poses_and_their_eV_above_it_on_the_structures_mesh": [["Al to 4 Al; C to 1 Al", 0.0], ["Al to 4 Al; C to 1 Al", 0.02]], "structure_Å": "Al1 0.00 0.00 1.95; C2 0.56 0.14 3.85; H3 0.50 -0.87 4.31; H4 -0.17 0.77 4.40; C5 1.97 0.71 4.00; H6 2.04 1.72 3.57; H7 2.29 0.78 5.05; H8 2.72 0.09 3.47; C9 -2.24 -0.62 2.27; H10 -1.53 -1.13 2.95; H11 -2.93 -1.46 2.06; C12 -2.98 0.49 3.03; H13 -3.18 0.20 4.07; H14 -3.95 0.71 2.56; H15 -2.42 1.44 3.04; Al(s) -2.08 -0.45 0.14; Al(s) -0.46 1.89 0.09; Al(s) 1.85 0.28 -0.02; Al(s) 0.35 -2.03 0.08"}, "run_times": ["a search for a fragment's poses with the learned potential PET-MAD (99 atoms): 883 s on 16 vCPUs (AMD EPYC).", "relaxations with a learned potential, and not DFT (99 atoms): 13 s on one shared H100.", "rev-vdW-DF2 relaxation of a slab, 6 runs (84 to 99 atoms): 53 to 759 s each on 16 vCPUs (AMD EPYC, Intel Xeon).", "rev-vdW-DF2 single point on a slab, with a search for lower electronic states, 3 runs (84 to 99 atoms): 37 to 511 s each on 16 vCPUs (AMD EPYC, Intel Xeon).", "r²SCAN+rVV10 single point on a slab, with a search for lower electronic states, 2 runs (84 to 99 atoms): 130 to 188 s each on 16 vCPUs (AMD EPYC, Intel Xeon).", "optB88-vdW single point on a slab, with a search for lower electronic states, 2 runs (84 to 99 atoms): 36 to 73 s each on 16 vCPUs (AMD EPYC, Intel Xeon).", "RPBE single point on a slab, with a search for lower electronic states, 2 runs (84 to 99 atoms): 44 to 158 s each on 16 vCPUs (Intel Xeon).", "rev-vdW-DF2 force constants of an adsorbate by finite differences in the DFT code, 3 runs (99 atoms): 434 to 827 s each on 16 vCPUs (AMD EPYC, Intel Xeon)."]}